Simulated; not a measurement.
{"formula": "V4SiSe4S4", "space_group": "F-43m", "property": "magnetic ground state among collinear orders", "method": {"name": "r²SCAN", "program": "dft", "known_error": "On insulators without a U in our tests, it told rightly whether a magnet has a net moment or is an antiferromagnet in 124 of 135, missed measured ordered moments by 0.4 μB on average, and gave an order to 9 of 22 that really have none. Its competing phases and elements may have used one too. Put on one zero, their energies agreed within 0.13 meV per atom in nine of ten, but about one magnetic run in fifty ended in another state."}, "notes": ["The moments are spins alone, and a site's is that within a sphere whose radius is about 0.4 of its atom's shortest bond."], "caution": "Some of these results are doubtful; see the notes after them.", "values": {"magnetic_order": "antiferromagnetic", "kind_of_order_is_decided_in_this_method": false, "net_moment_μB_per_formula_unit": 0.0, "site_moments_μB": {"V": [1.35, -1.35], "S": [0.05, -0.05]}, "list_of_orders": [{"order": "the ground state's order (spins opposed in 2/3 of the V–V pairs at 2.80 Å, none at 4.25 Å and 2/3 at 6.15 Å)", "energy_meV_per_magnetic_atom": -17.8}, {"order": "spins opposed in 2/3 of the V–V pairs at 2.80 Å, 2/3 at 4.25 Å and 1/3 at 6.15 Å", "energy_meV_per_magnetic_atom": -16.5}, {"order": "spins opposed in 2/3 of the V–V pairs at 2.80 Å, 2/3 at 4.25 Å and 2/3 at 6.15 Å", "energy_meV_per_magnetic_atom": -14.7}, {"order": "spins opposed in none of the V–V pairs at 2.80 Å, 2/3 at 4.25 Å and 2/3 at 6.15 Å (0.9 μB on V)", "energy_meV_per_magnetic_atom": -6.6}, {"order": "parallel spins (0.9 μB on V)", "energy_meV_per_magnetic_atom": 0}]}, "structure": {"cell": {"a": 10.074}, "sites": [["V", "16e", 0.3971, 0.3971, 0.3971], ["Si", "4a", 0, 0, 0], ["Se", "16e", 0.1323, 0.1323, 0.1323], ["S", "16e", 0.6234, 0.6234, 0.6234]], "relaxed_in": "r²SCAN", "starting_structure": "a calculated one, made by putting other elements into a structure from the Materials Project or the Crystallography Open Database and relaxing it with the learned potential PET-OMat"}, "ground_state": {"method": "r²SCAN", "program": "dft", "energy_above_hull_meV_per_atom": 25}, "notes_on_the_results": {"notes": ["By their coarse meshes of k-points, the list's energies can be several meV off.", "The magnetic order is undecided, since the states that were compared may fill their orbitals differently. The values are for the one that ends lowest. Spins are opposed in 2/3 of the V–V pairs at 2.93 Å and in none at 4.19 Å. The spins form (100) layers 2.1 to 3.0 Å apart, two up and two down.", "This is the lowest state found from 15 collinear starts. The list's distances and energies, per V, are from rougher runs with fewer k-points, on the structure to which parallel spins first relaxed. With the two compared states relaxed and with the full k-points, this state lies 34 meV per V below parallel spins. The list leaves out further states, from −0.5 up.", "The starting structure's symmetry leaves electrons in a partly filled degenerate level, which this order's lower symmetry splits. Parallel spins weren't found with it split alike, so the difference between the two isn't a coupling of spins alone.", "In its magnetic order, a distortion strains the crystal by up to 0.9% and shifts atoms by up to 0.02 Å, which is averaged out in the structure that is given. Before that averaging, V has 3 S (2 at 2.28 and 1 at 2.34 Å).", "Calculated moments can open a gap as narrow as this crystal's in one that is really a metal, as r²SCAN's do in TaSe₂, though a real gap may also be wider."]}}